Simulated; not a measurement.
{"formula": "TaPd2Cu", "space_group": "Pmmn", "property": "electric field gradients and quadrupole couplings", "method": {"name": "r²SCAN", "program": "our DFT code", "known_error": "In our tests on 74 crystals, 83 quadrupole couplings of various elements lay typically 10% from the measured ones, and within 25% four times in five, though small ones can be far off."}, "notes": ["The gradients are for atoms at rest. Vzz is the tensor's principal value of largest size. A coupling is the size of eQVzz/h, for the isotope's tabulated quadrupole moment Q (Stone, IAEA, INDC(NDS)-0833, 2021).", "Spin–orbit coupling is left out, which can move the gradients at and beside Ta. In our tests it moved some heavy elements' by next to nothing, and Bi's in Bi₂Se₃ by over half.", "The gradient at Pd is what is left of large parts that cancel. In our repeats of gradients over 0.3 × 10²¹ V/m² that passed our other checks, our DFT code's and VASP's sizes differed by over a quarter at 3 of 36 sites of Pd and 12 of 55 of Pt."], "caution": "Some of these results are doubtful; see the notes after them.", "structure": {"origin_choice": 2, "cell": {"a": 4.542, "b": 5.441, "c": 4.709}, "sites": [["Ta", "2a", 0.25, 0.25, 0.1565], ["Pd", "4e", 0.25, 0.5017, 0.6739], ["Cu", "2b", 0.25, 0.75, 0.1716]], "relaxed_in": "r²SCAN", "starting_structure": "a calculated one, made by putting other elements into a structure from the Materials Project or the Crystallography Open Database and relaxing it with the learned potential PET-OMat"}, "values": {"sites": {"Ta": {"Vzz_1e21_V_per_m2": 7.6, "asymmetry": 0.51, "isotope": "181Ta", "quadrupole_coupling_size_MHz": 582, "highest_NQR_line_MHz": 121}, "Pd": {"Vzz_1e21_V_per_m2": 2.33, "asymmetry": 0.42, "isotope": "105Pd", "quadrupole_coupling_size_MHz": 37.2, "highest_NQR_line_MHz": 10.8}, "Cu": {"Vzz_1e21_V_per_m2": 3.12, "asymmetry": 0.18, "Vzz_axis": "along b (towards a neighbouring Ta)", "isotope": "63Cu", "quadrupole_coupling_size_MHz": 16.6, "highest_NQR_line_MHz": 8.34}}}, "ground_state": {"method": "r²SCAN", "program": "our DFT code", "energy_above_hull_meV_per_atom": 22, "magnetic_order": "none"}, "notes_on_the_results": {"notes": ["By Löwdin's projections, Cu's d orbitals hold 9.68 electrons, and dxy + dx²−y² − (dxz + dyz)/2 − dz² is +0.03, with z along the axis of Vzz. These counts move charge from anions to cations, so they compare only between sites with like neighbours, and to about 0.03 electron. A positive imbalance makes Vzz more positive, but uneven p orbitals, which aren't counted, often outweigh it.", "At Ta and Pd, a coarser mesh of k-points may change the gradient by up to a quarter, or by 0.04 × 10²¹ V/m² where it is small."]}, "run_times": {"this_property": ["Our DFT code, r²SCAN single point with electric field gradients, 2 runs (8 atoms): 15 s (1,620 k-points) and 25 s (3,380 k-points) on 16 vCPUs (AMD EPYC).", "Our DFT code, r²SCAN single point (8 atoms, 784 k-points): 38 s on 4 vCPUs (AMD EPYC).", "Together these used 13 vCPU-minutes."]}}